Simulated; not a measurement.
{"formula": "Ba2ZnSbN", "space_group": "P2_1/m", "property": "large polarons", "method": {"name": "r²SCAN+rVV10, by Fröhlich's model and Feynman's solution of it, from the band masses, the Born charges and the vibrations at Γ, with the response to a field in r²SCAN", "program": "dft", "known_error": "In our tests on six simple semiconductors and halides, the electrons' coupling lay within 20% of the value that follows from measurements in five (listed by Devreese, arXiv:cond-mat/0004497) and was half of it in CuCl (whose measured phonon we took from memory), and holes, edges of d or f bands and compounds of Pb, Bi or Po weren't tested."}, "notes": ["Spin–orbit coupling is left out. Where an edge is made of the levels of Sb, other than s levels, it can change that carrier's mass severalfold, and the other values change with the mass.", "Masses are in electron masses, at the polar phonons' energy from each band edge, and α is the Fröhlich coupling. The model leaves out short-range forces, which can trap a carrier whatever its α.", "Here k is in the reciprocal vectors of the cell that is given.", "The remaining notes are on the crystal's structure and ground state.", "Without spin–orbit coupling, a narrow gap in r²SCAN+rVV10 of a compound of Sb, Te, Hg or Tl can be too wide as well as too narrow."], "caution": "Some of these results are doubtful; see the notes after them.", "values": {"electron_frohlich_coupling": 1.56, "electron_polaron_binding_meV": 44, "electron_polaron_mass_m_e": 1.2, "hole_frohlich_coupling": 1.06, "hole_polaron_binding_meV": 30, "hole_polaron_mass_m_e": 0.37, "mean_longitudinal_polar_phonon_meV": 28}, "structure": {"cell": {"a": 7.335, "b": 4.35, "c": 9.362, "beta": 108.84}, "sites": [["Ba", "2e", 0.1893, 0.25, 0.3709], ["Ba", "2e", 0.201, 0.25, 0.9654], ["Zn", "2e", 0.5541, 0.25, 0.7582], ["Sb", "2e", 0.6644, 0.25, 0.3005], ["N", "2e", 0.8281, 0.25, 0.831]], "relaxed_in": "r²SCAN+rVV10", "starting_structure": "a calculated one from the Alexandria database"}, "ground_state": {"method": "r²SCAN+rVV10", "program": "dft", "energy_above_hull_meV_per_atom": 0, "magnetic_order": "none"}, "notes_on_the_results": {"notes": ["ε∞ is 8.65 and ε₀ is 21.7, and 1/ε∞ − 1/ε₀, as a mean over directions, is 0.0692. The longitudinal polar modes that screen most lie between 14 and 71 meV. One mean stands for them only roughly.", "Electrons, at a point near k = (0.38, 0.48, −0.33): the conductivity mass is 0.83, and α uses ⟨√m⟩² = 0.96, over 2 bands. Summed over the polar modes, α is 1.56, and with a mean phonon of 28 meV the length √(ħ/2mω) is 11.9 Å. The polaron is bound by 44.4 meV, and its mass is 1.2. With the band's anisotropy, the coupling is taken to add to the polaron's mass as α = 1.88 would in a round band. The bands' mixing, which is left out, would make the polaron heavier. By direction and band, the masses run from about 0.40 to 2.4 or more, so one mass stands for them only roughly.", "Holes, at Γ: the conductivity mass is 0.27, and α uses ⟨√m⟩² = 0.44. Summed over the polar modes, α is 1.06, and with a mean phonon of 28 meV the length √(ħ/2mω) is 17.5 Å. The polaron is bound by 30.3 meV, and its mass is 0.37. With the band's anisotropy, the coupling is taken to add to the polaron's mass as α = 1.68 would in a round band. By direction and band, the masses run from about 0.099 to 3.6 or more, so one mass stands for them only roughly.", "With so narrow a calculated gap, ε∞ and a light band's mass can be far off, and the polarons' values with them."]}, "run_times": {"this_property": ["r²SCAN+rVV10 finite-difference Γ-point phonons with their ground state (10 atoms, 140 k-points): 2.2 min on 16 vCPUs (AMD EPYC).", "r²SCAN DFPT permittivity and Born charges with their ground state (10 atoms, 140 k-points, further k-points of its own for the field's response): 2.6 min on 16 vCPUs (AMD EPYC).", "r²SCAN+rVV10 single point with band energies, 3 runs (10 atoms, 96 k-points): from 7 s (bands at 20 k-points) to 20 s (bands at 393 k-points) on 16 vCPUs (AMD EPYC), summing to 41 s.", "r²SCAN+rVV10 single point with band energies, 2 runs (10 atoms, 96 k-points): 14 s (bands at 10 k-points) and 17 s (bands at 1 k-point) on 4 vCPUs (AMD EPYC).", "Together these used 90 vCPU-minutes."]}}